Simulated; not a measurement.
{"formula": "Cs6Ti2O7", "space_group": "P2_1/c", "property": "orbital make-up of the electronic states", "method": {"name": "r²SCAN, with Löwdin's projections of the states", "program": "our DFT code", "known_error": "In our tests on 61 crystals, our DFT code and VASP agreed within 0.05 eV on a centre and 1 point on a share nine times in ten, but another choice of orbitals often changes a share by 10 to 60% of itself, and typically moves a centre by 0.1 eV, or by 0.3 for an early metal's d and 0.7 for a metal's p."}, "notes": ["Our DFT code projects the states on free atoms' orbitals, made orthogonal by Löwdin's method, and our own script averages over energy, so counts and shares are approximate.", "A shell's centre is the mean energy of the middle 80% of its filled states, over all its element's atoms, and its marks are the means around their 10% and 90% points. Its count includes its share of the bonds, so a formally empty shell has one too.", "What a shell has below the lowest energy that is counted, as in the 2s bands of N, O and F, is left out, so its count can be short.", "Energies are from the valence-band top, and states are counted down to −12 eV, or −17 for Cs 5p. A shell may have gaps between its marks, so its centre is a mean and needn't be a level. Weight in a distant band can pull a mark far out, and the centre too.", "The shares of the highest filled and the lowest empty state are means over any states that are degenerate with them. Those within 0.3 eV can differ, since a flatter band nearby can outweigh that state.", "The empty d shell of Cs isn't projected on, so the other atoms' shares take in part of that weight.", "These states are calculated without spin–orbit coupling, which would split Cs 5p.", "The remaining notes are on the crystal's structure and ground state.", "In a wide-gap oxide of Ti, V, Nb, Ta, Mo or W, the gap in r²SCAN is typically 0 to 15% below the measured edge of absorption, by our tests."], "caution": "Some of these results are doubtful; see the notes after them.", "values": {"filled_shells": {"Cs 5p": {"electrons_per_atom": 5.9, "centre_eV": -7.52, "lower_mark_eV": -8.3, "upper_mark_eV": -6.9}, "Ti 3d": {"electrons_per_atom": 2.2, "centre_eV": -1.8, "lower_mark_eV": -2.9, "upper_mark_eV": -1.3}, "O 2p": {"electrons_per_atom": 5.1, "centre_eV": -1.18, "lower_mark_eV": -2.4, "upper_mark_eV": -0.3}}, "shares_within_0.3_eV_of_the_valence_band_top_percent": {"O 2p": 95, "the rest": 4}, "shares_within_0.3_eV_of_the_conduction_band_bottom_percent": {"Ti 3d": 3, "O 2p": 2, "the rest": 95}, "shares_of_the_highest_filled_state_percent": {"O 2p": 96, "the rest": 4}, "shares_of_the_lowest_empty_state_percent": {"O 2p": 1, "Ti 3d": 1, "the rest": 98}}, "structure": {"cell": {"a": 7.216, "b": 9.995, "c": 12.192, "beta": 124.39}, "sites": [["Cs", "4e", 0.1018, 0.2153, 0.2217], ["Cs", "4e", 0.2963, 0.5257, 0.0494], ["Cs", "4e", 0.4637, 0.1495, 0.0814], ["Ti", "4e", 0.176, 0.6349, 0.6271], ["O", "2a", 0, 0, 0], ["O", "4e", 0.0065, 0.7155, 0.0734], ["O", "4e", 0.2415, 0.5866, 0.7878], ["O", "4e", 0.4299, 0.6627, 0.6335]], "relaxed_in": "r²SCAN", "starting_structure": "a calculated one from the Materials Project"}, "ground_state": {"method": "r²SCAN", "program": "our DFT code", "energy_above_hull_meV_per_atom": 0, "magnetic_order": "none"}, "notes_on_the_results": {"notes": ["The highest energy at which Cs 5p holds most of the states is −6.66 eV, and the next band begins 3.55 eV above that.", "The rest of the states lies in shells that aren't named, such as most elements' outer s, or in no orbital, as between the atoms. At the conduction-band bottom it is so large that the named shells are a poor description. Most metals' empty p shells aren't projected on, so their neighbours' counts and shares take in part of that weight."]}, "run_times": {"this_property": ["Our DFT code, r²SCAN single point with density of states (30 atoms, 36 k-points, 288-point k-mesh for the density of states): 3.0 min on 16 vCPUs (Intel Xeon)."]}}